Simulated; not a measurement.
{"formula": "Ba3DyRu2O9", "space_group": "P6_3/mmc", "property": "band gap and magnetic moments under pressure", "method": {"name": "r²SCAN, from cells of slightly less and more volume with the shape and atoms relaxed, at 0 K", "program": "our DFT code", "known_error": "In our tests of r²SCAN on nine mostly stiff crystals without moments, the gap's dE/d ln V was on average 1.0 eV from the measured one and its dE/dP 7 meV per GPa, though a soft crystal's error per GPa can be many times that, and those tests say nothing of a magnet's slopes; none of those tests used our PAW files with 4f in the core."}, "notes": ["With 4f held in the core, the band edges are those of the other electrons, and the real crystal may have a 4f level between them.", "The remaining notes are on the crystal's structure and ground state.", "Dy is calculated as trivalent, with its 4f electrons held in the core, so their moment and levels are left out. Its PAW file is pslibrary's, regenerated with an added f projector that was set by agreement with VASP.", "r²SCAN can choose the wrong magnetic order, or give one to a crystal that really has none."], "caution": "Some of these results are doubtful; see the notes after them.", "values": {"gap_slope_with_pressure_meV_per_GPa": 17.1, "gap_slope_with_log_volume_eV": -2.27, "least_direct_gap_slope_with_log_volume_eV": null, "log_moment_slope_with_log_volume": 0.14, "hydrostatic_bulk_modulus_GPa": 132}, "structure": {"cell": {"a": 5.911, "c": 14.463}, "sites": [["Ba", "2b", 0, 0, 0.25], ["Ba", "4f", "1/3", "2/3", 0.0982], ["Dy", "2a", 0, 0, 0], ["Ru", "4f", "1/3", "2/3", 0.6617], ["O", "6h", 0.5111, 0.0222, 0.25], ["O", "12k", 0.1758, 0.3516, 0.5886]], "relaxed_in": "r²SCAN", "starting_structure": "a measured one from the Crystallography Open Database"}, "ground_state": {"method": "r²SCAN", "program": "our DFT code", "energy_above_hull_meV_per_atom": 0, "band_gap_eV": 0.7, "magnetic_order_without_4f_moments": "antiferromagnetic"}, "notes_on_the_results": {"notes": ["With 2% less and more volume (steps of 0.02 in ln V), and the shape and atoms relaxed, in the same magnetic order, the pressure changes by +2.77 and −2.53 GPa, which is a bulk modulus of 132 GPa. Each 1% of volume changes a by 0.35% and c by 0.30%.", "The r²SCAN gap changes by +46 meV when squeezed and by −45 meV when stretched, so dE/d ln V is −2.27 eV and dE/dP is 17.1 meV per GPa.", "The least direct gap changes by −28 meV when squeezed and by −44 meV when stretched. Those make no single slope. The squeezed side alone gives a dE/d ln V of 1.40 eV and the stretched side −2.22, and neither counts as a result.", "The integral of the spin density's size, which is 0.34 μB per atom, changes by −0.28% when squeezed and by +0.27% when stretched, so d ln m/d ln V is 0.14.", "The remaining notes are on the crystal's structure and ground state.", "Without a U, the gap in r²SCAN of a compound with moments on an open d shell can be several times too narrow.", "The ground state leaves out spin–orbit coupling, which is strong on Ru, and can change or remove the moments, and with them the order and any gap."]}, "run_times": {"this_property": ["Our DFT code, r²SCAN relaxation in a fixed cell, 5 runs (30 atoms, 147 k-points, spin-polarised): from 42 s (1 step) to 78 s (5 steps) on 16 vCPUs (AMD EPYC), summing to 5.1 min.", "Our DFT code, r²SCAN single point with band energies, 3 runs (30 atoms, 147 k-points, bands at 23 k-points, spin-polarised): 41 to 45 s each on 16 vCPUs (AMD EPYC), summing to 2.1 min.", "Together these used 1.9 vCPU-hours."]}}